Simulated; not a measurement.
{"formula": "Ba2SnS3F2", "space_group": "Pnma", "property": "surface energy and band edges", "of": {"face": "(1 1 1)", "termination": "half a plane of S, with half a plane of S at 0.14 Å, half a plane of Sn at 0.63 Å, half a plane of S at 1.05 Å and Sn at 1.36 Å beneath it as cut"}, "method": {"name": "r²SCAN on a slab, with HSE06 for the band edges that are marked so", "program": "dft", "known_error": "In our tests on ten faces, ionisation energies were on average 0.4 eV off in HSE06 and 0.8 in r²SCAN, and up to 1.1 and 1.7 too low (MgO), and seven faces' affinities 0.3 and 0.4 eV off on average, and up to 0.9 and 1.2; the surface energy is untested."}, "notes": ["The band edges are the crystal's own, and leave out the face's states in the gap.", "The cut isn't flat, but goes round some atoms.", "The cut breaks 9.0 Ba–S (3.31 to 3.47 Å), 4.5 Ba–F (2.67 to 2.68 Å) and 1.1 Sn–S (2.47 Å) bonds per nm², for the two new faces together.", "The slab is bare and stoichiometric. A learned potential (PET-OMat) chose its cut and starting positions, from which r²SCAN relaxed it, with its middle held. A reconstruction may have been missed.", "The values leave out spin–orbit coupling.", "The remaining notes are on the crystal's structure and ground state.", "The gap in r²SCAN is typically 20 to 30% too narrow, by our tests."], "structure": {"cell": {"a": 6.255, "b": 19.333, "c": 6.361}, "sites": [["Ba", "8d", 0.247, 0.076, -0.0025], ["Sn", "4c", 0.3431, 0.25, 0.5838], ["S", "4c", 0.2368, 0.25, 0.9584], ["S", "8d", 0.2568, 0.6373, -0.0159], ["F", "8d", 0.0009, 0.4993, 0.2528]], "relaxed_in": "r²SCAN", "starting_structure": "a measured one from the Crystallography Open Database", "slab": {"atoms": 160, "thickness_A": 21.7, "surface_cell": {"a": 8.92, "b": 20.32, "gamma": 77.5}}}, "values": {"surface_energy_J_per_m2": 0.48, "ionisation_energy_eV": 6.2, "electron_affinity_eV": 3.41, "ionisation_energy_hse06_eV": 6.62, "electron_affinity_hse06_eV": 3.16, "gap_at_face_eV": 2.29, "filled_surface_states_above_valence_top_eV": 0.37, "empty_surface_states_below_conduction_bottom_eV": 0.12, "tensile_surface_stress_averaged_over_directions_N_per_m": 0.4, "outer_atoms_move_out_from_slab_middle_A": {"S": -0.15}}, "ground_state": {"method": "r²SCAN", "program": "dft", "energy_above_hull_meV_per_atom": 0, "magnetic_order": "none"}, "notes_on_the_results": {"notes": ["Another cut of this face gives 0.51 J/m²."]}, "run_times": {"this_property": ["The learned potential PET-OMat, first guess at the structure, which DFT may not use (32 atoms): 8 s on 4 vCPUs (AMD EPYC).", "The learned potential PET-OMat, screening and relaxations of candidate slabs, 3 runs (at most 128 atoms): from 93 s (1 face) to 7.3 min (13 faces) on 16 vCPUs (AMD EPYC), summing to 12 min.", "r²SCAN relaxation in a fixed cell, 8 runs (cell with vacuum): from 27 s (64 atoms, 3 k-points, 5 steps) to 3.4 min (160 atoms, 2 k-points, 8 steps) on 16 vCPUs (AMD EPYC), summing to 9.6 min.", "r²SCAN single point, 12 runs (cell with vacuum): from 18 s (64 atoms, 2 k-points) to 2.3 min (160 atoms, 3 k-points) on 16 vCPUs (AMD EPYC), summing to 11 min.", "r²SCAN single point, 3 runs (32 atoms): from 20 s (16 k-points) to 42 s (32 k-points) on 4 vCPUs (AMD EPYC), summing to 84 s.", "r²SCAN single point with band energies, 4 runs (cell with vacuum): from 99 s (96 atoms, 4 k-points, bands at 10 k-points) to 6.5 min (160 atoms, 3 k-points, bands at 11 k-points) on 16 vCPUs (AMD EPYC), summing to 15 min.", "r²SCAN single point with band energies (32 atoms, 12 k-points, bands at 1 k-point): 22 s on 4 vCPUs (AMD EPYC).", "HSE06 single point with band energies (32 atoms, 12 k-points, bands at 2 k-points): 28 s on 32 vCPUs (AMD EPYC).", "HSE06 single point, 4 runs (2 k-points, cell with vacuum): from 79 s (64 atoms) to 6.0 min (96 atoms) on 16 vCPUs, summing to 14 min.", "Together these used 17 vCPU-hours.", "These runs were for 4 cuts of its faces together."]}}